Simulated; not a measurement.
{"film": "amorphous In–Zn oxide (In:Zn = 2:1)", "defect": "none", "method": "Plane-wave PAW DFT in VASP 6.6.1, with the potentials In_d, Ga_d_GW, Zn, O and H, at 450 eV, in a periodic amorphous cell of about 72 metal atoms, made self-consistent at the one k-point (¼, ¼, ¼). Each run begins with a rough one in PBEsol, which in a charged cell gives a BRMIX warning, as it starts from neutral atoms. Every run is a single point at a structure that r²SCAN relaxed in our DFT code, in a cell that a learned potential had quenched. r²SCAN and LAK are meta-GGAs, and HSE06 is a screened hybrid. A quadrupole coupling, as NMR sees it, is C_Q = eQV_zz/h, where V_zz is the largest principal value in size of the electric field gradient at the nucleus, with the atoms at rest and no spin. η is that tensor's asymmetry, from 0 to 1, and near 1 the sign of C_Q means little. Q is 2.85783 for ²H, −25.58 for ¹⁷O, 772 for ¹¹⁵In, 107 for ⁷¹Ga and 122 for ⁶⁷Zn, in mb (Pyykkö, Mol. Phys. 116, 1328, 2018), the last good to 8%. The cores are frozen, so their polarisation is left out. Semicore r²SCAN frees the s and p shells under the metals' d shells, with their _sv_GW potentials at 520 eV. In, Ga and Zn count as bonded to O within 2.65, 2.35 and 2.5 Å, and to H within 2.45, 2.2 and 2.25, and H to O within 1.3.", "film's_making": "The film is modelled by 8 cubic, periodic and stoichiometric cells of 168 atoms, with no surface and no hydrogen of their own. A learned potential cooled each from a melt, at 30 K/ps from 1,900 to 700 K, at no pressure. Most compositions were cooled more slowly, but those like this one then tend to crystallise. r²SCAN relaxed the cells to zero pressure, though a cube keeps a shear stress of about 1 GPa, and aged them: it put a vacancy (neutral, and +2) or a proton at each O, or a hydride beside each metal atom, relaxed, undid that and relaxed again, and kept any form that was over 0.04 eV lower with no O–O or metal–metal bond. A wider search can still find lower ones. A sputtered or ALD film isn't made so, and its structure may differ.", "known_errors": "Against PySCF's r²SCAN with all electrons in 11 small molecules, the gradients at In, Ga and Zn were on average 10 to 12% too small with the usual potentials, and 2 to 4% with semicore ones, which free the next s and p shells. With either they were about 4% too small at O, and 3% too large at H. In four cells of amorphous InGaZnO₄, semicore potentials raised In's by 10%, Ga's by 9% and Zn's by 4%. No value here is corrected for that. In five defects' cells with the usual potentials, a cutoff of 600 eV or four k-points moved an element's in r²SCAN by under 1% on average. No larger cell was tried, and no second code has repeated a film.", "lab_check": "Against seven measured couplings of Zn, Ga and O in crystalline oxides and hydroxides, r²SCAN's median miss was 20%, which misses our bar of 15%, LAK's 20% and HSE06's 18%. r²SCAN's were 20 to 26% too small at three Ga, 43% at the one Zn, and up to 17% too large at three O. With semicore potentials, which we tried afterwards, its median miss was 18%. We found none at In or H, or in a film.", "series": "Quadrupole couplings: perfect cells of amorphous In–Zn oxide (In:Zn = 2:1)", "cell": {"name": "cell 5", "atoms": "In48 Zn24 O96", "side_Å": 12.98, "film's_density_g/cm³": 6.48}, "¹¹⁵In": {"columns": "the atom (and its neighbours), its shortest and longest bonds in Å, C_Q in MHz in r²SCAN, LAK, HSE06 and semicore r²SCAN, and η in r²SCAN", "rows": ["0 (6 O) 2.08 2.42 -157 -154 -166 -171 0.57", "1 (6 O) 2.10 2.26 -174 -173 -184 -188 0.87", "2 (6 O) 2.05 2.52 -185 -185 -196 -206 0.79", "3 (5 O) 2.07 2.39 144 142 153 165 0.31", "4 (6 O) 2.10 2.50 -225 -223 -236 -232 0.65", "5 (6 O) 2.12 2.33 -158 -157 -165 -167 0.54", "6 (6 O) 2.10 2.54 171 170 178 174 0.19", "7 (5 O) 2.03 2.23 -225 -224 -238 -239 0.33", "8 (6 O) 2.09 2.40 166 164 175 190 0.16", "9 (5 O) 2.08 2.22 124 122 129 137 0.61", "10 (6 O) 2.07 2.27 -227 -226 -238 -232 0.62", "11 (5 O) 2.06 2.35 -212 -210 -224 -226 0.32", "12 (5 O) 2.08 2.19 -154 -154 -162 175 0.92", "13 (5 O) 2.09 2.18 156 154 164 169 0.81", "14 (6 O) 2.07 2.31 -157 -155 -166 -158 0.79", "15 (5 O) 2.09 2.24 187 185 198 205 0.57", "16 (6 O) 2.16 2.23 -130 -128 -136 -163 0.32", "17 (5 O) 2.05 2.28 -253 -250 -270 -275 0.14", "18 (6 O) 2.08 2.34 256 255 271 267 0.68", "19 (5 O) 2.05 2.40 376 371 393 415 0.47", "20 (6 O) 2.13 2.30 -111 -109 -116 -118 0.82", "21 (6 O) 2.15 2.30 90 90 94 110 0.85", "22 (6 O) 2.09 2.35 158 158 165 167 0.88", "23 (5 O) 2.11 2.16 -179 -178 -190 -195 0.70", "24 (6 O) 2.10 2.31 143 142 151 159 0.39", "25 (6 O) 2.06 2.40 230 228 -241 244 0.99", "26 (6 O) 2.12 2.27 -147 -146 -155 -162 0.83", "27 (6 O) 2.05 2.50 223 221 235 234 0.86", "28 (6 O) 2.12 2.35 133 131 138 144 0.86", "29 (6 O) 2.10 2.28 156 155 163 -158 0.85", "30 (5 O) 2.12 2.15 143 143 151 158 0.50", "31 (5 O) 2.07 2.22 106 106 112 -105 0.97", "32 (5 O) 2.04 2.26 115 114 123 130 0.56", "33 (5 O) 2.07 2.23 -202 -201 -217 -233 0.59", "34 (4 O) 2.03 2.14 -380 -377 -407 421 0.97", "35 (6 O) 2.09 2.36 201 200 211 211 0.82", "36 (5 O) 2.07 2.20 166 164 175 191 0.36", "37 (5 O) 2.04 2.18 185 182 193 208 0.92", "38 (5 O) 2.02 2.47 -440 -436 -466 -467 0.57", "39 (6 O) 2.10 2.40 116 114 122 125 0.66", "40 (6 O) 2.15 2.23 -138 -136 -146 -158 0.92", "41 (6 O) 2.13 2.38 123 121 131 129 0.72", "42 (6 O) 2.08 2.32 -200 -198 -208 -202 0.22", "43 (6 O) 2.15 2.35 -189 -187 -200 -190 0.64", "44 (5 O) 2.10 2.17 211 208 221 234 0.93", "45 (5 O) 2.06 2.28 -212 -209 -227 -233 0.63", "46 (5 O) 2.03 2.41 -208 -206 -219 -219 0.33", "47 (5 O) 2.07 2.23 -249 -245 -264 -289 0.62"], "mean_size_of_C_Q_MHz": {"all": {"r²SCAN": 187, "LAK": 186, "HSE06": 198, "semicore r²SCAN": 203}, "the 21 with 5 O": {"r²SCAN": 202, "LAK": 200, "HSE06": 214, "semicore r²SCAN": 222}, "the 26 with 6 O": {"r²SCAN": 168, "LAK": 166, "HSE06": 176, "semicore r²SCAN": 179}}}, "⁶⁷Zn": {"columns": "the atom (and its neighbours), its shortest and longest bonds in Å, C_Q in MHz in r²SCAN, LAK, HSE06 and semicore r²SCAN, and η in r²SCAN", "rows": ["48 (5 O) 2.03 2.25 20.3 20.7 20.4 20.9 0.58", "49 (4 O) 1.92 2.04 17.8 18.1 18.3 18.7 0.20", "50 (4 O) 1.91 2.06 -22.3 -22.6 -23.6 -24.2 0.08", "51 (4 O) 1.91 2.06 40.3 41.1 40.4 42.6 0.43", "52 (5 O) 1.98 2.12 8.1 8.3 8.3 8.4 0.25", "53 (5 O) 1.95 2.39 -35.0 -35.6 -36.4 -36.0 0.14", "54 (4 O) 1.93 2.08 20.3 20.7 20.6 21.2 0.85", "55 (4 O) 1.93 2.01 -13.6 -14.0 -14.4 -14.7 0.94", "56 (4 O) 1.92 2.10 22.2 22.8 22.7 22.9 0.85", "57 (5 O) 2.03 2.25 14.8 15.2 14.8 15.5 0.64", "58 (4 O) 1.91 2.18 28.0 28.5 28.5 29.1 0.19", "59 (4 O) 1.90 2.05 -12.8 -12.9 -13.2 -12.7 0.50", "60 (5 O) 1.97 2.19 -14.4 -14.8 -14.9 15.0 0.96", "61 (4 O) 1.92 2.02 16.5 16.8 16.8 16.8 0.85", "62 (4 O) 1.91 1.96 15.1 15.2 15.3 15.4 0.86", "63 (4 O) 1.93 2.13 -20.6 -21.0 -21.7 -22.4 0.37", "64 (4 O) 1.94 2.14 31.9 32.6 32.3 33.2 0.69", "65 (4 O) 1.95 2.05 12.8 13.1 13.0 -13.5 0.84", "66 (4 O) 2.01 2.08 19.4 19.8 19.6 22.0 0.40", "67 (4 O) 1.89 2.04 43.8 44.6 44.0 45.3 0.53", "68 (5 O) 1.95 2.36 -15.9 -16.2 -16.6 -16.6 0.67", "69 (4 O) 1.93 2.09 28.9 29.5 29.0 30.3 0.49", "70 (4 O) 1.89 2.01 21.4 21.7 22.0 21.3 0.18", "71 (5 O) 1.96 2.32 24.1 24.6 24.3 25.0 0.13"], "mean_size_of_C_Q_MHz": {"all": {"r²SCAN": 21.7, "LAK": 22.1, "HSE06": 22.1, "semicore r²SCAN": 22.7}, "the 17 with 4 O": {"r²SCAN": 22.8, "LAK": 23.2, "HSE06": 23.3, "semicore r²SCAN": 23.9}, "the 7 with 5 O": {"r²SCAN": 18.9, "LAK": 19.3, "HSE06": 19.4, "semicore r²SCAN": 19.6}}}, "¹⁷O": {"columns": "the atom (and its neighbours), its shortest and longest bonds in Å, C_Q in MHz in r²SCAN, LAK, HSE06 and semicore r²SCAN, and η in r²SCAN", "rows": ["72 (In3Zn) 1.93 2.28 1.60 1.48 1.69 1.60 0.82", "73 (In2Zn2) 1.96 2.35 -2.65 -2.45 -2.84 -2.63 0.16", "74 (In3Zn) 2.02 2.22 1.74 1.71 1.77 1.71 0.93", "75 (In2Zn2) 1.97 2.41 -2.48 -2.34 -2.59 -2.45 0.57", "76 (In2Zn2) 2.00 2.19 2.62 2.44 2.82 2.62 0.45", "77 (In3Zn) 2.06 2.18 -2.83 -2.67 -3.02 -2.81 0.24", "78 (In3Zn) 2.04 2.17 0.90 0.83 -0.97 0.90 0.93", "79 (In3Zn) 2.06 2.16 2.08 2.06 2.05 2.06 0.70", "80 (In3Zn) 2.09 2.21 2.53 2.40 2.66 2.51 0.36", "81 (In4) 2.14 2.25 -2.30 -2.18 -2.42 -2.28 0.30", "82 (InZn2) 1.91 2.04 5.91 5.52 6.12 5.89 0.46", "83 (In2Zn2) 2.01 2.10 2.30 2.14 2.42 2.29 0.85", "84 (In2Zn2) 1.95 2.24 2.62 2.54 2.73 2.60 0.64", "85 (InZn2) 1.91 2.30 4.50 4.26 4.65 4.50 0.33", "86 (In3Zn) 2.08 2.19 -3.47 -3.25 -3.68 -3.45 0.76", "87 (In2Zn) 1.95 2.09 5.01 4.53 5.32 5.01 0.52", "88 (In3) 2.07 2.20 -3.25 3.04 -3.48 -3.24 0.97", "89 (In2Zn) 1.90 2.07 5.67 5.25 5.93 5.67 0.48", "90 (In3Zn) 2.18 2.28 2.78 2.71 2.85 2.77 0.77", "91 (In3) 2.05 2.09 5.27 4.80 5.59 5.26 0.30", "92 (In3Zn) 2.10 2.19 2.14 1.94 2.37 2.16 0.32", "93 (In4) 2.14 2.34 2.51 2.37 2.59 2.50 0.18", "94 (In3Zn) 2.11 2.27 3.37 3.10 3.61 3.37 0.46", "95 (In3Zn) 2.08 2.27 1.81 1.63 1.94 1.81 0.69", "96 (In4) 2.11 2.26 1.45 1.33 1.59 1.45 0.86", "97 (In3) 2.05 2.12 5.54 5.17 5.82 5.52 0.34", "98 (In2Zn2) 1.89 2.19 2.15 2.04 2.28 2.15 0.55", "99 (In3Zn) 2.10 2.27 2.65 2.48 2.82 2.64 0.52", "100 (In4) 2.07 2.40 -3.60 -3.35 -3.82 -3.57 0.88", "101 (In2Zn2) 2.01 2.20 1.09 1.00 1.22 1.09 0.80", "102 (In2Zn2) 1.97 2.35 4.28 4.07 4.44 4.25 0.60", "103 (In3) 2.13 2.17 4.51 4.16 4.79 4.51 0.43", "104 (In3Zn) 2.08 2.50 3.54 3.38 3.67 3.52 0.54", "105 (In3) 2.12 2.18 2.99 2.76 3.20 2.99 0.30", "106 (In3Zn) 2.01 2.22 -1.84 -1.70 -1.93 -1.83 0.93", "107 (In3Zn) 2.01 2.35 2.52 2.39 2.65 2.51 0.79", "108 (In3Zn) 1.92 2.47 1.16 1.06 1.21 1.15 0.45", "109 (In2Zn2) 1.97 2.17 -0.99 -0.93 -1.05 -0.99 0.86", "110 (In2Zn2) 1.95 2.20 -2.02 -2.00 -2.08 -2.00 0.82", "111 (In4) 2.04 2.31 -2.07 -1.91 -2.19 -2.06 0.51", "112 (In2Zn2) 1.97 2.23 -2.11 -2.06 -2.14 -2.10 0.57", "113 (In3Zn) 2.08 2.36 3.17 2.89 3.43 3.17 0.85", "114 (In3Zn) 2.15 2.39 2.71 2.57 -2.79 2.68 0.94", "115 (In3) 2.03 2.20 3.65 3.34 3.89 3.65 0.86", "116 (InZn3) 1.94 2.30 -2.04 -1.95 -2.20 -2.04 0.55", "117 (In4) 2.11 2.40 2.92 2.76 3.04 2.89 0.42", "118 (In2Zn2) 1.98 2.21 1.97 1.90 2.06 1.96 0.78", "119 (In3) 2.07 2.08 3.49 3.28 3.67 3.49 0.45", "120 (In3Zn) 1.94 2.23 -1.53 -1.55 -1.54 -1.52 0.69", "121 (InZn3) 1.99 2.15 -3.21 -2.99 -3.39 -3.19 0.47", "122 (In3Zn2) 2.00 2.54 2.69 2.45 2.83 2.68 0.70", "123 (In2Zn2) 1.94 2.40 -2.60 -2.46 -2.73 -2.59 0.87", "124 (In2Zn2) 1.95 2.21 1.64 1.62 1.65 1.63 0.69", "125 (In3) 2.06 2.16 5.21 4.93 5.46 5.20 0.53", "126 (In2Zn2) 1.96 2.20 1.93 1.85 2.03 1.92 0.93", "127 (In3Zn) 1.98 2.35 2.06 1.84 2.25 2.06 0.57", "128 (In3Zn) 2.08 2.24 -2.13 -1.95 -2.31 -2.11 0.92", "129 (In3Zn2) 2.18 2.35 2.24 2.09 2.41 2.24 0.38", "130 (In3Zn) 1.92 2.26 -1.77 -1.69 -1.81 -1.75 0.88", "131 (In2Zn2) 1.93 2.19 -1.84 -1.76 -1.92 -1.84 0.56", "132 (In3) 2.02 2.12 4.67 4.35 4.92 4.66 0.73", "133 (In3Zn) 1.95 2.26 -2.14 -2.02 -2.30 -2.13 0.69", "134 (In4) 2.14 2.17 -1.82 -1.73 -1.94 -1.81 0.99", "135 (In3Zn) 1.96 2.23 2.89 2.67 3.04 2.89 0.46", "136 (In4) 2.12 2.38 2.57 2.39 2.79 2.58 0.41", "137 (In3) 2.10 2.15 3.25 2.98 3.50 3.25 0.48", "138 (In4Zn) 2.08 2.42 2.53 2.40 2.64 2.53 0.62", "139 (In3Zn) 2.10 2.28 2.03 2.02 -2.15 -2.03 0.99", "140 (In3Zn) 2.05 2.36 -2.21 -2.04 -2.32 -2.18 0.64", "141 (In2Zn2) 1.89 2.18 1.80 1.79 1.88 1.80 0.96", "142 (In2Zn2) 2.00 2.25 1.91 1.89 1.91 1.91 0.85", "143 (In2Zn2) 2.06 2.16 -1.79 -1.66 -2.01 -1.79 0.57", "144 (In4) 2.13 2.28 2.39 2.29 2.45 2.38 0.61", "145 (In3Zn) 2.04 2.17 3.51 3.31 3.69 3.50 0.25", "146 (In2Zn) 1.93 2.23 5.04 4.60 5.34 5.05 0.40", "147 (In4) 2.16 2.39 4.25 3.91 4.53 4.26 0.25", "148 (In3Zn) 2.13 2.32 4.48 4.17 4.74 4.48 0.56", "149 (In3Zn) 1.98 2.33 -3.01 -2.90 -3.21 -3.01 0.94", "150 (In3) 2.03 2.18 2.60 2.35 2.86 2.60 0.69", "151 (In2Zn) 1.94 2.09 4.26 -4.06 -4.47 4.26 1.00", "152 (In2Zn2) 1.96 2.27 -1.90 -1.80 -1.92 -1.87 0.53", "153 (In4) 2.05 2.23 -1.90 -1.78 -2.01 -1.86 0.73", "154 (In3Zn) 1.93 2.39 2.65 2.42 2.79 2.63 0.54", "155 (In4) 2.14 2.27 1.57 1.42 1.74 1.57 0.84", "156 (In4) 2.07 2.52 -3.60 -3.34 -3.84 -3.58 0.96", "157 (In3Zn) 2.07 2.16 -2.15 -2.03 -2.26 -2.14 0.49", "158 (In3Zn) 1.96 2.30 1.73 1.59 1.81 1.71 0.91", "159 (In2Zn2) 1.91 2.26 -1.99 -1.92 -2.14 -2.00 0.68", "160 (In2Zn2) 2.01 2.25 1.31 1.19 1.46 1.32 0.42", "161 (InZn2) 1.91 2.10 3.94 3.64 4.16 3.95 0.63", "162 (In2Zn2) 1.99 2.20 3.89 3.64 4.08 3.89 0.15", "163 (In3Zn) 2.04 2.21 1.26 1.28 1.34 1.26 0.51", "164 (In3Zn) 1.93 2.20 0.85 0.92 0.79 0.82 0.78", "165 (In3) 2.05 2.14 5.99 5.55 6.28 5.98 0.47", "166 (In2Zn2) 1.92 2.50 -2.39 -2.26 -2.52 -2.37 0.54", "167 (In4) 2.13 2.23 -2.24 -2.17 -2.33 -2.22 0.33"], "mean_size_of_C_Q_MHz": {"all": {"r²SCAN": 2.75, "LAK": 2.58, "HSE06": 2.9, "semicore r²SCAN": 2.74}, "the 19 with 3 metals": {"r²SCAN": 4.46, "LAK": 4.14, "HSE06": 4.71, "semicore r²SCAN": 4.46}, "the 74 with 4 metals": {"r²SCAN": 2.32, "LAK": 2.19, "HSE06": 2.45, "semicore r²SCAN": 2.31}, "the 3 with 5 metals": {"r²SCAN": 2.48, "LAK": 2.32, "HSE06": 2.63, "semicore r²SCAN": 2.48}}}, "run_times": ["r²SCAN ground state, with core levels and field gradients, in VASP (168 atoms): 785 s on 16 vCPUs (AMD EPYC).", "LAK ground state, with core levels and field gradients, in VASP (168 atoms): 674 s on 16 vCPUs (AMD EPYC).", "HSE06 ground state, with core levels and field gradients, in VASP (168 atoms): 2,531 s on 16 vCPUs (Intel Xeon).", "semicore r²SCAN ground state, with core levels and field gradients, in VASP (168 atoms): 1,886 s on 16 vCPUs (Intel Xeon)."]}